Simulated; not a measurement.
{"material": "amorphous Al₀.₇Sc₀.₃O₁.₅ on GaN", "family": "amorphous insulators on GaN and silicon carbide", "design": {"channel": "GaN", "host": "Al", "guest": "Sc", "share": 0.3, "nitrogen": 0}, "what": "one periodic stack of amorphous Al₀.₇Sc₀.₃O₁.₅ and GaN(0001), with two interfaces", "formula": "Al35Ga120Sc15H18N120O84", "method": "Quenched from the melt with the learned potential PET-MAD, and partly relaxed in r²SCAN with the channel's inner planes held. The barriers use this stack's line-up, HSE06 edges for the channel, and dielectric-dependent PBE0 edges for the vibrating glass. The channel is two mirrored halves, whose backs are capped with hydrogen and face each other across a gap.", "check_against_measurements": {"summary": "Barriers for holes were compared with 18 photoemission values from three groups, mostly of simple oxides on GaN. A change of insulator within one group's values was 0.63 eV off, against 1.03 eV for predicting no change, but among the metal oxides alone it was hardly better than predicting no change. Barriers for electrons failed the same check (1.6 eV off, no better than no change), and oxynitrides, the interface's own dipole and the other properties are unchecked.", "properties": {"barrier for holes": {"bar": "missed, with an error in a change of 0.63 eV, where 0.5 was allowed and predicting no change gives 1.03", "least_change_taken_as_resolved": "0.65 eV"}}, "failed": {"barrier for electrons": "an error in a change of 1.63 eV, against a bar of 0.50 and 1.60 for predicting no change"}}, "known_limit": "Against 12 measured cases on GaN and SiC, ten of this method's conduction edges were within about 0.8 eV, as often high as low. MgO's was about 3 eV too low, and that of an oxide of Al and Ti 1.5 eV too high. So a change in the barrier for electrons between insulators was no better than predicting none.", "caveats": ["By our own rule, a cell is partly crystallised if its cations' strongest Bragg peak is over half a perfect crystal's. Glassy ones have 0.15 to 0.4 of it, and some lie between.", "The hybrid's gaps of these glasses can miss those of real films by about 2 eV either way. Silica's is 9.9 eV against a measured 8.9 (Afanas'ev and Stesmans, 2000), and MgO's barriers on GaN are 2.3 eV for holes and 0.1 for electrons, against a measured 1.2 and 2.8 (Supardan and colleagues, 2019)."], "against_photoemission": "This very pair wasn't compared. In the check's Al₂O₃ on GaN, the insulator's conduction edge over the channel's valence edge is 0.13 eV above the median of 3 series of measurements (whose values span 0.8 eV), and the barrier for holes is within 0.1 eV of the median of 2 series of measurements (whose values span 0.8 eV). This design may miss by another amount.", "quench_ps": 13.8, "partly_crystallised": false, "strongest_bragg_peak_of_the_cations": 0.212, "barriers_ev": {"electrons": 2.492, "holes": 1.132}, "r2scan_gap_at_one_k_point_ev": 2.102, "largest_force_left_ev_angstrom": 0.046, "structure_from_learned_potential": {"lattice_angstrom": [[9.567, 5.524, 0.0], [-9.567, 5.524, 0.0], [0.0, 0.0, 45.822]], "sites_fractional": [["Ga", 0.9943, 0.4932, 0.6126], ["Ga", 0.1565, 0.8247, 0.6135], ["Ga", 0.0041, 0.0119, 0.6142], ["Ga", 0.1696, 0.3383, 0.6116], ["Ga", 0.3334, 0.6662, 0.6125], ["Ga", 0.3325, 0.1674, 0.61], ["Ga", 0.5001, 0.5029, 0.6107], ["Ga", 0.6681, 0.8399, 0.6085], ["Ga", 0.4969, 0.006, 0.6128], ["Ga", 0.6686, 0.3329, 0.6122], ["Ga", 0.8327, 0.6718, 0.6093], ["Ga", 0.8289, 0.1637, 0.6124], ["N", 0.1633, 0.6625, 0.5992], ["N", 0.3248, 0.9932, 0.599], ["N", 0.1677, 0.171, 0.5974], ["N", 0.3351, 0.5042, 0.5972], ["N", 0.4958, 0.837, 0.5991], ["N", 0.5029, 0.336, 0.5987], ["N", 0.6651, 0.6686, 0.5964], ["N", 0.8381, 0.0044, 0.5972], ["N", 0.6646, 0.1656, 0.5973], ["N", 0.8343, 0.5033, 0.5984], ["N", 0.0016, 0.8417, 0.5992], ["N", 0.9974, 0.3305, 0.5989], ["Ga", 0.1662, 0.666, 0.556], ["Ga", 0.3322, 0.9984, 0.5559], ["Ga", 0.166, 0.1668, 0.5554], ["Ga", 0.3334, 0.5006, 0.5551], ["Ga", 0.4987, 0.8339, 0.5557], ["Ga", 0.5009, 0.3339, 0.5556], ["Ga", 0.6662, 0.6665, 0.5545], ["Ga", 0.8353, 0.0015, 0.5552], ["Ga", 0.6666, 0.1662, 0.5554], ["Ga", 0.8336, 0.4998, 0.5555], ["Ga", 0.0013, 0.8359, 0.5559], ["Ga", 0.9995, 0.3325, 0.5559], ["N", 0.0, 0.5, 0.5417], ["N", 0.1667, 0.8333, 0.5417], ["N", 0.0, 0.0, 0.5417], ["N", 0.1667, 0.3333, 0.5417], ["N", 0.3333, 0.6667, 0.5417], ["N", 0.3333, 0.1667, 0.5417], ["N", 0.5, 0.5, 0.5417], ["N", 0.6667, 0.8333, 0.5417], ["N", 0.5, 0.0, 0.5417], ["N", 0.6667, 0.3333, 0.5417], ["N", 0.8333, 0.6667, 0.5417], ["N", 0.8333, 0.1667, 0.5417], ["Ga", 0.0, 0.5, 0.499], ["Ga", 0.1667, 0.8333, 0.499], ["Ga", 0.0, 0.0, 0.499], ["Ga", 0.1667, 0.3333, 0.499], ["Ga", 0.3333, 0.6667, 0.499], ["Ga", 0.3333, 0.1667, 0.499], ["Ga", 0.5, 0.5, 0.499], ["Ga", 0.6667, 0.8333, 0.499], ["Ga", 0.5, 0.0, 0.499], ["Ga", 0.6667, 0.3333, 0.499], ["Ga", 0.8333, 0.6667, 0.499], ["Ga", 0.8333, 0.1667, 0.499], ["N", 0.1667, 0.6667, 0.485], ["N", 0.3333, 1.0, 0.485], ["N", 0.1667, 0.1667, 0.485], ["N", 0.3333, 0.5, 0.485], ["N", 0.5, 0.8333, 0.485], ["N", 0.5, 0.3333, 0.485], ["N", 0.6667, 0.6667, 0.485], ["N", 0.8333, 1.0, 0.485], ["N", 0.6667, 0.1667, 0.485], ["N", 0.8333, 0.5, 0.485], ["N", 0.0, 0.8333, 0.485], ["N", 1.0, 0.3333, 0.485], ["Ga", 0.1667, 0.6667, 0.4423], ["Ga", 0.3333, 1.0, 0.4423], ["Ga", 0.1667, 0.1667, 0.4423], ["Ga", 0.3333, 0.5, 0.4423], ["Ga", 0.5, 0.8333, 0.4423], ["Ga", 0.5, 0.3333, 0.4423], ["Ga", 0.6667, 0.6667, 0.4423], ["Ga", 0.8333, 1.0, 0.4423], ["Ga", 0.6667, 0.1667, 0.4423], ["Ga", 0.8333, 0.5, 0.4423], ["Ga", 0.0, 0.8333, 0.4423], ["Ga", 1.0, 0.3333, 0.4423], ["N", 0.0, 0.5, 0.4283], ["N", 0.1667, 0.8333, 0.4283], ["N", 0.0, 0.0, 0.4283], ["N", 0.1667, 0.3333, 0.4283], ["N", 0.3333, 0.6667, 0.4283], ["N", 0.3333, 0.1667, 0.4283], ["N", 0.5, 0.5, 0.4283], ["N", 0.6667, 0.8333, 0.4283], ["N", 0.5, 0.0, 0.4283], ["N", 0.6667, 0.3333, 0.4283], ["N", 0.8333, 0.6667, 0.4283], ["N", 0.8333, 0.1667, 0.4283], ["Ga", 0.0, 0.5, 0.3856], ["Ga", 0.1667, 0.8333, 0.3856], ["Ga", 0.0, 0.0, 0.3856], ["Ga", 0.1667, 0.3333, 0.3856], ["Ga", 0.3333, 0.6667, 0.3856], ["Ga", 0.3333, 0.1667, 0.3856], ["Ga", 0.5, 0.5, 0.3856], ["Ga", 0.6667, 0.8333, 0.3856], ["Ga", 0.5, 0.0, 0.3856], ["Ga", 0.6667, 0.3333, 0.3856], ["Ga", 0.8333, 0.6667, 0.3856], ["Ga", 0.8333, 0.1667, 0.3856], ["N", 0.1667, 0.6667, 0.3716], ["N", 0.3333, 1.0, 0.3716], ["N", 0.1667, 0.1667, 0.3716], ["N", 0.3333, 0.5, 0.3716], ["N", 0.5, 0.8333, 0.3716], ["N", 0.5, 0.3333, 0.3716], ["N", 0.6667, 0.6667, 0.3716], ["N", 0.8333, 1.0, 0.3716], ["N", 0.6667, 0.1667, 0.3716], ["N", 0.8333, 0.5, 0.3716], ["N", 0.0, 0.8333, 0.3716], ["N", 1.0, 0.3333, 0.3716], ["H", 0.3333, 1.0, 0.3494], ["H", 0.1667, 0.1667, 0.3494], ["H", 0.3333, 0.5, 0.3494], ["H", 0.5, 0.8333, 0.3494], ["H", 0.6667, 0.6667, 0.3494], ["H", 0.6667, 0.1667, 0.3494], ["H", 0.8333, 0.5, 0.3494], ["H", 0.0, 0.8333, 0.3494], ["H", 1.0, 0.3333, 0.3494], ["Ga", 0.0102, 0.5043, 0.0012], ["Ga", 0.1707, 0.8379, 0.9992], ["Ga", 0.0038, 0.0015, 0.0004], ["Ga", 0.1666, 0.335, 0.0], ["Ga", 0.3403, 0.677, 0.998], ["Ga", 0.3386, 0.1724, 0.002], ["Ga", 0.4994, 0.5039, 0.9991], ["Ga", 0.6749, 0.8408, 0.0005], ["Ga", 0.5056, 0.009, 0.9983], ["Ga", 0.6693, 0.3385, 0.0011], ["Ga", 0.8376, 0.6609, 0.9963], ["Ga", 0.8353, 0.1713, 0.0032], ["N", 0.1754, 0.6752, 0.014], ["N", 0.3362, 0.0026, 0.014], ["N", 0.1687, 0.1688, 0.0143], ["N", 0.334, 0.5063, 0.0131], ["N", 0.508, 0.8424, 0.0134], ["N", 0.5026, 0.342, 0.0149], ["N", 0.6722, 0.6689, 0.0115], ["N", 0.8384, 0.0033, 0.0148], ["N", 0.6678, 0.1707, 0.0146], ["N", 0.84, 0.5013, 0.0142], ["N", 0.0, 0.8313, 0.0125], ["N", 0.0036, 0.3356, 0.0155], ["Ga", 0.1686, 0.6683, 0.0565], ["Ga", 0.3337, 0.9997, 0.0565], ["Ga", 0.1667, 0.167, 0.0568], ["Ga", 0.3335, 0.5013, 0.0561], ["Ga", 0.5008, 0.8347, 0.0562], ["Ga", 0.5004, 0.3349, 0.057], ["Ga", 0.6679, 0.6665, 0.0556], ["Ga", 0.834, 0.9999, 0.0572], ["Ga", 0.6658, 0.1666, 0.057], ["Ga", 0.8343, 0.5005, 0.0565], ["Ga", 0.9997, 0.8321, 0.0558], ["Ga", 0.001, 0.3341, 0.0574], ["N", 0.0, 0.5, 0.0706], ["N", 0.1667, 0.8333, 0.0706], ["N", 0.0, 0.0, 0.0706], ["N", 0.1667, 0.3333, 0.0706], ["N", 0.3333, 0.6667, 0.0706], ["N", 0.3333, 0.1667, 0.0706], ["N", 0.5, 0.5, 0.0706], ["N", 0.6667, 0.8333, 0.0706], ["N", 0.5, 0.0, 0.0706], ["N", 0.6667, 0.3333, 0.0706], ["N", 0.8333, 0.6667, 0.0706], ["N", 0.8333, 0.1667, 0.0706], ["Ga", 0.0, 0.5, 0.1134], ["Ga", 0.1667, 0.8333, 0.1134], ["Ga", 0.0, 0.0, 0.1134], ["Ga", 0.1667, 0.3333, 0.1134], ["Ga", 0.3333, 0.6667, 0.1134], ["Ga", 0.3333, 0.1667, 0.1134], ["Ga", 0.5, 0.5, 0.1134], ["Ga", 0.6667, 0.8333, 0.1134], ["Ga", 0.5, 0.0, 0.1134], ["Ga", 0.6667, 0.3333, 0.1134], ["Ga", 0.8333, 0.6667, 0.1134], ["Ga", 0.8333, 0.1667, 0.1134], ["N", 0.1667, 0.6667, 0.1273], ["N", 0.3333, 1.0, 0.1273], ["N", 0.1667, 0.1667, 0.1273], ["N", 0.3333, 0.5, 0.1273], ["N", 0.5, 0.8333, 0.1273], ["N", 0.5, 0.3333, 0.1273], ["N", 0.6667, 0.6667, 0.1273], ["N", 0.8333, 1.0, 0.1273], ["N", 0.6667, 0.1667, 0.1273], ["N", 0.8333, 0.5, 0.1273], ["N", 0.0, 0.8333, 0.1273], ["N", 1.0, 0.3333, 0.1273], ["Ga", 0.1667, 0.6667, 0.17], ["Ga", 0.3333, 1.0, 0.17], ["Ga", 0.1667, 0.1667, 0.17], ["Ga", 0.3333, 0.5, 0.17], ["Ga", 0.5, 0.8333, 0.17], ["Ga", 0.5, 0.3333, 0.17], ["Ga", 0.6667, 0.6667, 0.17], ["Ga", 0.8333, 1.0, 0.17], ["Ga", 0.6667, 0.1667, 0.17], ["Ga", 0.8333, 0.5, 0.17], ["Ga", 0.0, 0.8333, 0.17], ["Ga", 1.0, 0.3333, 0.17], ["N", 0.0, 0.5, 0.184], ["N", 0.1667, 0.8333, 0.184], ["N", 0.0, 0.0, 0.184], ["N", 0.1667, 0.3333, 0.184], ["N", 0.3333, 0.6667, 0.184], ["N", 0.3333, 0.1667, 0.184], ["N", 0.5, 0.5, 0.184], ["N", 0.6667, 0.8333, 0.184], ["N", 0.5, 0.0, 0.184], ["N", 0.6667, 0.3333, 0.184], ["N", 0.8333, 0.6667, 0.184], ["N", 0.8333, 0.1667, 0.184], ["Ga", 0.0, 0.5, 0.2267], ["Ga", 0.1667, 0.8333, 0.2267], ["Ga", 0.0, 0.0, 0.2267], ["Ga", 0.1667, 0.3333, 0.2267], ["Ga", 0.3333, 0.6667, 0.2267], ["Ga", 0.3333, 0.1667, 0.2267], ["Ga", 0.5, 0.5, 0.2267], ["Ga", 0.6667, 0.8333, 0.2267], ["Ga", 0.5, 0.0, 0.2267], ["Ga", 0.6667, 0.3333, 0.2267], ["Ga", 0.8333, 0.6667, 0.2267], ["Ga", 0.8333, 0.1667, 0.2267], ["N", 0.1667, 0.6667, 0.2407], ["N", 0.3333, 1.0, 0.2407], ["N", 0.1667, 0.1667, 0.2407], ["N", 0.3333, 0.5, 0.2407], ["N", 0.5, 0.8333, 0.2407], ["N", 0.5, 0.3333, 0.2407], ["N", 0.6667, 0.6667, 0.2407], ["N", 0.8333, 1.0, 0.2407], ["N", 0.6667, 0.1667, 0.2407], ["N", 0.8333, 0.5, 0.2407], ["N", 0.0, 0.8333, 0.2407], ["N", 1.0, 0.3333, 0.2407], ["H", 0.3333, 1.0, 0.2629], ["H", 0.1667, 0.1667, 0.2629], ["H", 0.3333, 0.5, 0.2629], ["H", 0.5, 0.8333, 0.2629], ["H", 0.6667, 0.6667, 0.2629], ["H", 0.6667, 0.1667, 0.2629], ["H", 0.8333, 0.5, 0.2629], ["H", 0.0, 0.8333, 0.2629], ["H", 1.0, 0.3333, 0.2629], ["O", 0.9932, 0.0021, 0.9597], ["Al", 0.188, 0.6398, 0.743], ["O", 0.3461, 0.0472, 0.9146], ["O", 0.5134, 0.5455, 0.6509], ["O", 0.6832, 0.8448, 0.6479], ["O", 0.3475, 0.1824, 0.9622], ["Sc", 0.7507, 0.807, 0.7829], ["Al", 0.3155, 0.4032, 0.9389], ["Al", 0.6166, 0.7058, 0.7239], ["O", 0.2486, 0.7001, 0.8477], ["Al", 0.6922, 0.0191, 0.7314], ["Al", 0.9729, 0.6703, 0.806], ["Sc", 0.1789, 0.0732, 0.9342], ["O", 0.6721, 0.6077, 0.7448], ["O", 0.8788, 0.4314, 0.9224], ["Al", 0.9487, 0.721, 0.6759], ["Al", 0.564, 0.5505, 0.8334], ["Sc", 0.9753, 0.3308, 0.938], ["O", 0.6063, 0.6242, 0.7973], ["Sc", 0.3505, 0.2635, 0.729], ["Al", 0.18, 0.9373, 0.7132], ["Al", 0.6309, 0.263, 0.7314], ["Al", 0.6689, 0.6941, 0.663], ["O", 0.8648, 0.5573, 0.6931], ["O", 0.7467, 0.7753, 0.6959], ["Sc", 0.4076, 0.8093, 0.7028], ["Al", 0.3112, 0.3616, 0.8812], ["O", 0.8207, 0.6924, 0.6493], ["O", 0.5573, 0.9486, 0.8614], ["O", 0.5852, 0.3036, 0.9127], ["O", 0.6923, 0.856, 0.9582], ["O", 0.7321, 0.6397, 0.8509], ["O", 0.239, 0.9914, 0.7486], ["O", 0.7206, 0.919, 0.8155], ["Sc", 0.3412, 0.8705, 0.9349], ["O", 0.9416, 0.0045, 0.7767], ["O", 0.2152, 0.0959, 0.6978], ["Al", 0.312, 0.2483, 0.8198], ["O", 0.3221, 0.1645, 0.6496], ["Al", 0.7301, 0.4551, 0.9322], ["O", 0.7541, 0.4127, 0.8613], ["O", 0.1535, 0.4842, 0.7607], ["O", 0.4821, 0.3861, 0.8122], ["O", 0.4359, 0.9712, 0.8109], ["Al", 0.2768, 0.8472, 0.8273], ["Al", 0.6606, 0.1337, 0.6715], ["O", 0.9931, 0.6942, 0.8961], ["Sc", 0.954, 0.0378, 0.8793], ["Al", 0.1363, 0.7374, 0.8724], ["O", 0.3091, 0.9218, 0.693], ["Sc", 0.8466, 0.1245, 0.8099], ["O", 0.9772, 0.3684, 0.819], ["Al", 0.8336, 0.4043, 0.6763], ["O", 0.0993, 0.7515, 0.6535], ["O", 0.3499, 0.8012, 0.7458], ["Sc", 0.02, 0.6396, 0.9362], ["O", 0.522, 0.6758, 0.8517], ["O", 0.2356, 0.4392, 0.8579], ["O", 0.494, 0.2111, 0.7037], ["O", 0.8458, 0.6146, 0.9573], ["O", 0.1515, 0.2271, 0.7462], ["Sc", 0.9371, 0.4159, 0.771], ["Al", 0.1058, 0.3366, 0.8339], ["O", 0.1923, 0.6341, 0.7041], ["O", 0.2946, 0.267, 0.9146], ["O", 0.9077, 0.7558, 0.7833], ["O", 0.9865, 0.6564, 0.8444], ["O", 0.9808, 0.159, 0.8436], ["Al", 0.2868, 0.0718, 0.877], ["O", 0.8436, 0.1647, 0.9632], ["O", 0.6395, 0.3335, 0.9622], ["O", 0.0081, 0.8084, 0.7093], ["Al", 0.3601, 0.5072, 0.6733], ["Sc", 0.3461, 0.6406, 0.8786], ["O", 0.4755, 0.5288, 0.9581], ["Sc", 0.8305, 0.9905, 0.6768], ["O", 0.2637, 0.2089, 0.8573], ["Al", 0.4903, 0.1845, 0.9416], ["O", 0.799, 0.1295, 0.6521], ["Al", 0.2273, 0.3806, 0.7682], ["O", 0.1705, 0.8325, 0.9578], ["Al", 0.3873, 0.0939, 0.6766], ["Al", 0.5795, 0.3372, 0.876], ["O", 0.3944, 0.4456, 0.7554], ["Al", 0.6534, 0.672, 0.8845], ["Al", 0.5298, 0.7068, 0.9445], ["O", 0.2105, 0.3554, 0.6505], ["O", 0.8674, 0.0716, 0.7183], ["Sc", 0.8632, 0.6154, 0.7373], ["O", 0.6144, 0.9758, 0.6954], ["O", 0.2614, 0.0949, 0.8018], ["O", 0.922, 0.1224, 0.9145], ["O", 0.5944, 0.0921, 0.7474], ["O", 0.0328, 0.6256, 0.7553], ["O", 0.4968, 0.0513, 0.6523], ["O", 0.3233, 0.3576, 0.6942], ["Al", 0.9722, 0.1299, 0.7499], ["O", 0.7683, 0.8663, 0.8758], ["O", 0.7528, 0.2577, 0.6999], ["Al", 0.8457, 0.6007, 0.8717], ["O", 0.1079, 0.0108, 0.8941], ["O", 0.4674, 0.6522, 0.7001], ["O", 0.4953, 0.4416, 0.8698], ["O", 0.2386, 0.7257, 0.9039], ["O", 0.6498, 0.8508, 0.7467], ["O", 0.3928, 0.7314, 0.9584], ["Al", 0.1467, 0.6247, 0.6677], ["Al", 0.2052, 0.2064, 0.6699], ["O", 0.8491, 0.489, 0.8007], ["O", 0.4767, 0.1665, 0.8603], ["Sc", 0.4036, 0.9852, 0.7679], ["O", 0.9942, 0.4742, 0.6544], ["O", 0.4988, 0.0368, 0.9581], ["O", 0.231, 0.9142, 0.8579], ["O", 0.7239, 0.5744, 0.9037], ["O", 0.0211, 0.0585, 0.6548], ["O", 0.8862, 0.2082, 0.7681], ["O", 0.3064, 0.6407, 0.6538], ["O", 0.525, 0.3097, 0.7551], ["O", 0.0588, 0.5087, 0.9626], ["O", 0.2907, 0.484, 0.9086], ["Sc", 0.1016, 0.9545, 0.782], ["Al", 0.8237, 0.3758, 0.8303], ["O", 0.7913, 0.4102, 0.744], ["Al", 0.5446, 0.4684, 0.7739], ["O", 0.1533, 0.8049, 0.7994], ["Al", 0.641, 0.8605, 0.8502], ["Al", 0.5472, 0.0748, 0.8411], ["O", 0.7009, 0.3175, 0.6505], ["O", 0.54, 0.7048, 0.9072], ["Al", 0.8505, 0.021, 0.9468], ["O", 0.7105, 0.1926, 0.8244], ["O", 0.2037, 0.3198, 0.8047], ["O", 0.1618, 0.3273, 0.9597]]}, "structure_after_r2scan": {"lattice_angstrom": [[9.567, 5.524, 0.0], [-9.567, 5.524, 0.0], [0.0, 0.0, 45.822]], "sites_fractional": [["Ga", 0.9932, 0.4908, 0.6133], ["Ga", 0.1547, 0.8216, 0.614], ["Ga", 0.0024, 0.0094, 0.6145], ["Ga", 0.1678, 0.3353, 0.6119], ["Ga", 0.3312, 0.6629, 0.6132], ["Ga", 0.331, 0.1649, 0.6104], ["Ga", 0.4979, 0.5, 0.6113], ["Ga", 0.6664, 0.8371, 0.6091], ["Ga", 0.4953, 0.0036, 0.6131], ["Ga", 0.6674, 0.3302, 0.6127], ["Ga", 0.831, 0.6689, 0.6098], ["Ga", 0.8267, 0.1605, 0.613], ["N", 0.1619, 0.66, 0.5994], ["N", 0.3232, 0.9909, 0.5992], ["N", 0.1663, 0.1685, 0.5975], ["N", 0.3336, 0.5018, 0.5974], ["N", 0.4941, 0.8343, 0.5995], ["N", 0.5016, 0.3337, 0.5989], ["N", 0.6635, 0.666, 0.5968], ["N", 0.8362, 0.0018, 0.5975], ["N", 0.6632, 0.1633, 0.5974], ["N", 0.8334, 0.5009, 0.5987], ["N", 1.0, 0.8389, 0.5995], ["N", 0.9956, 0.3279, 0.5992], ["Ga", 0.1661, 0.6658, 0.5563], ["Ga", 0.3318, 0.998, 0.5561], ["Ga", 0.1659, 0.1666, 0.5555], ["Ga", 0.3334, 0.5004, 0.5554], ["Ga", 0.4984, 0.8336, 0.5561], ["Ga", 0.5009, 0.3338, 0.5559], ["Ga", 0.666, 0.6663, 0.5548], ["Ga", 0.8351, 0.0013, 0.5555], ["Ga", 0.6665, 0.166, 0.5556], ["Ga", 0.8336, 0.4997, 0.5558], ["Ga", 0.0011, 0.8357, 0.5562], ["Ga", 0.9992, 0.3323, 0.5562], ["N", 0.0, 0.5, 0.5417], ["N", 0.1667, 0.8333, 0.5417], ["N", 0.0, 0.0, 0.5417], ["N", 0.1667, 0.3333, 0.5417], ["N", 0.3333, 0.6667, 0.5417], ["N", 0.3333, 0.1667, 0.5417], ["N", 0.5, 0.5, 0.5417], ["N", 0.6667, 0.8333, 0.5417], ["N", 0.5, 0.0, 0.5417], ["N", 0.6667, 0.3333, 0.5417], ["N", 0.8333, 0.6667, 0.5417], ["N", 0.8333, 0.1667, 0.5417], ["Ga", 0.0, 0.5, 0.499], ["Ga", 0.1667, 0.8333, 0.499], ["Ga", 0.0, 0.0, 0.499], ["Ga", 0.1667, 0.3333, 0.499], ["Ga", 0.3333, 0.6667, 0.499], ["Ga", 0.3333, 0.1667, 0.499], ["Ga", 0.5, 0.5, 0.499], ["Ga", 0.6667, 0.8333, 0.499], ["Ga", 0.5, 0.0, 0.499], ["Ga", 0.6667, 0.3333, 0.499], ["Ga", 0.8333, 0.6667, 0.499], ["Ga", 0.8333, 0.1667, 0.499], ["N", 0.1667, 0.6667, 0.485], ["N", 0.3333, 1.0, 0.485], ["N", 0.1667, 0.1667, 0.485], ["N", 0.3333, 0.5, 0.485], ["N", 0.5, 0.8333, 0.485], ["N", 0.5, 0.3333, 0.485], ["N", 0.6667, 0.6667, 0.485], ["N", 0.8333, 1.0, 0.485], ["N", 0.6667, 0.1667, 0.485], ["N", 0.8333, 0.5, 0.485], ["N", 0.0, 0.8333, 0.485], ["N", 1.0, 0.3333, 0.485], ["Ga", 0.1667, 0.6667, 0.4423], ["Ga", 0.3333, 1.0, 0.4423], ["Ga", 0.1667, 0.1667, 0.4423], ["Ga", 0.3333, 0.5, 0.4423], ["Ga", 0.5, 0.8333, 0.4423], ["Ga", 0.5, 0.3333, 0.4423], ["Ga", 0.6667, 0.6667, 0.4423], ["Ga", 0.8333, 1.0, 0.4423], ["Ga", 0.6667, 0.1667, 0.4423], ["Ga", 0.8333, 0.5, 0.4423], ["Ga", 0.0, 0.8333, 0.4423], ["Ga", 1.0, 0.3333, 0.4423], ["N", 0.0, 0.5, 0.4283], ["N", 0.1667, 0.8333, 0.4283], ["N", 0.0, 0.0, 0.4283], ["N", 0.1667, 0.3333, 0.4283], ["N", 0.3333, 0.6667, 0.4283], ["N", 0.3333, 0.1667, 0.4283], ["N", 0.5, 0.5, 0.4283], ["N", 0.6667, 0.8333, 0.4283], ["N", 0.5, 0.0, 0.4283], ["N", 0.6667, 0.3333, 0.4283], ["N", 0.8333, 0.6667, 0.4283], ["N", 0.8333, 0.1667, 0.4283], ["Ga", 0.0, 0.5, 0.3856], ["Ga", 0.1667, 0.8333, 0.3856], ["Ga", 0.0, 0.0, 0.3856], ["Ga", 0.1667, 0.3333, 0.3856], ["Ga", 0.3333, 0.6667, 0.3856], ["Ga", 0.3333, 0.1667, 0.3856], ["Ga", 0.5, 0.5, 0.3856], ["Ga", 0.6667, 0.8333, 0.3856], ["Ga", 0.5, 0.0, 0.3856], ["Ga", 0.6667, 0.3333, 0.3856], ["Ga", 0.8333, 0.6667, 0.3856], ["Ga", 0.8333, 0.1667, 0.3856], ["N", 0.1667, 0.6667, 0.3716], ["N", 0.3333, 1.0, 0.3716], ["N", 0.1667, 0.1667, 0.3716], ["N", 0.3333, 0.5, 0.3716], ["N", 0.5, 0.8333, 0.3716], ["N", 0.5, 0.3333, 0.3716], ["N", 0.6667, 0.6667, 0.3716], ["N", 0.8333, 1.0, 0.3716], ["N", 0.6667, 0.1667, 0.3716], ["N", 0.8333, 0.5, 0.3716], ["N", 0.0, 0.8333, 0.3716], ["N", 1.0, 0.3333, 0.3716], ["H", 0.3333, 1.0, 0.3494], ["H", 0.1667, 0.1667, 0.3494], ["H", 0.3333, 0.5, 0.3494], ["H", 0.5, 0.8333, 0.3494], ["H", 0.6667, 0.6667, 0.3494], ["H", 0.6667, 0.1667, 0.3494], ["H", 0.8333, 0.5, 0.3494], ["H", 0.0, 0.8333, 0.3494], ["H", 1.0, 0.3333, 0.3494], ["Ga", 0.0085, 0.501, 0.0012], ["Ga", 0.1691, 0.8346, 0.999], ["Ga", 0.0023, 0.9991, 0.0005], ["Ga", 0.1654, 0.3326, 0.0], ["Ga", 0.3388, 0.674, 0.9981], ["Ga", 0.3366, 0.1693, 0.0018], ["Ga", 0.4975, 0.5005, 0.9991], ["Ga", 0.6728, 0.838, 0.0004], ["Ga", 0.5037, 0.0061, 0.9985], ["Ga", 0.6677, 0.3359, 0.0011], ["Ga", 0.8359, 0.658, 0.9964], ["Ga", 0.8338, 0.1685, 0.0031], ["N", 0.174, 0.6723, 0.0139], ["N", 0.3346, 0.9999, 0.014], ["N", 0.1674, 0.1665, 0.0143], ["N", 0.3329, 0.5039, 0.0132], ["N", 0.5065, 0.8399, 0.0134], ["N", 0.5009, 0.339, 0.0148], ["N", 0.6704, 0.6662, 0.0116], ["N", 0.8367, 0.0006, 0.0148], ["N", 0.6666, 0.1684, 0.0146], ["N", 0.8385, 0.4985, 0.0143], ["N", 0.9988, 0.8288, 0.0125], ["N", 0.0023, 0.3328, 0.0154], ["Ga", 0.1685, 0.668, 0.0563], ["Ga", 0.3334, 0.9993, 0.0564], ["Ga", 0.1666, 0.1668, 0.0567], ["Ga", 0.3332, 0.501, 0.056], ["Ga", 0.5006, 0.8346, 0.0561], ["Ga", 0.5, 0.3346, 0.0569], ["Ga", 0.6677, 0.6661, 0.0555], ["Ga", 0.8337, 0.9997, 0.0571], ["Ga", 0.6657, 0.1665, 0.0569], ["Ga", 0.8341, 0.5001, 0.0565], ["Ga", 0.9996, 0.8318, 0.0557], ["Ga", 0.0008, 0.3338, 0.0573], ["N", 0.0, 0.5, 0.0706], ["N", 0.1667, 0.8333, 0.0706], ["N", 0.0, 0.0, 0.0706], ["N", 0.1667, 0.3333, 0.0706], ["N", 0.3333, 0.6667, 0.0706], ["N", 0.3333, 0.1667, 0.0706], ["N", 0.5, 0.5, 0.0706], ["N", 0.6667, 0.8333, 0.0706], ["N", 0.5, 0.0, 0.0706], ["N", 0.6667, 0.3333, 0.0706], ["N", 0.8333, 0.6667, 0.0706], ["N", 0.8333, 0.1667, 0.0706], ["Ga", 0.0, 0.5, 0.1134], ["Ga", 0.1667, 0.8333, 0.1134], ["Ga", 0.0, 0.0, 0.1134], ["Ga", 0.1667, 0.3333, 0.1134], ["Ga", 0.3333, 0.6667, 0.1134], ["Ga", 0.3333, 0.1667, 0.1134], ["Ga", 0.5, 0.5, 0.1134], ["Ga", 0.6667, 0.8333, 0.1134], ["Ga", 0.5, 0.0, 0.1134], ["Ga", 0.6667, 0.3333, 0.1134], ["Ga", 0.8333, 0.6667, 0.1134], ["Ga", 0.8333, 0.1667, 0.1134], ["N", 0.1667, 0.6667, 0.1273], ["N", 0.3333, 1.0, 0.1273], ["N", 0.1667, 0.1667, 0.1273], ["N", 0.3333, 0.5, 0.1273], ["N", 0.5, 0.8333, 0.1273], ["N", 0.5, 0.3333, 0.1273], ["N", 0.6667, 0.6667, 0.1273], ["N", 0.8333, 1.0, 0.1273], ["N", 0.6667, 0.1667, 0.1273], ["N", 0.8333, 0.5, 0.1273], ["N", 0.0, 0.8333, 0.1273], ["N", 1.0, 0.3333, 0.1273], ["Ga", 0.1667, 0.6667, 0.17], ["Ga", 0.3333, 1.0, 0.17], ["Ga", 0.1667, 0.1667, 0.17], ["Ga", 0.3333, 0.5, 0.17], ["Ga", 0.5, 0.8333, 0.17], ["Ga", 0.5, 0.3333, 0.17], ["Ga", 0.6667, 0.6667, 0.17], ["Ga", 0.8333, 1.0, 0.17], ["Ga", 0.6667, 0.1667, 0.17], ["Ga", 0.8333, 0.5, 0.17], ["Ga", 0.0, 0.8333, 0.17], ["Ga", 1.0, 0.3333, 0.17], ["N", 0.0, 0.5, 0.184], ["N", 0.1667, 0.8333, 0.184], ["N", 0.0, 0.0, 0.184], ["N", 0.1667, 0.3333, 0.184], ["N", 0.3333, 0.6667, 0.184], ["N", 0.3333, 0.1667, 0.184], ["N", 0.5, 0.5, 0.184], ["N", 0.6667, 0.8333, 0.184], ["N", 0.5, 0.0, 0.184], ["N", 0.6667, 0.3333, 0.184], ["N", 0.8333, 0.6667, 0.184], ["N", 0.8333, 0.1667, 0.184], ["Ga", 0.0, 0.5, 0.2267], ["Ga", 0.1667, 0.8333, 0.2267], ["Ga", 0.0, 0.0, 0.2267], ["Ga", 0.1667, 0.3333, 0.2267], ["Ga", 0.3333, 0.6667, 0.2267], ["Ga", 0.3333, 0.1667, 0.2267], ["Ga", 0.5, 0.5, 0.2267], ["Ga", 0.6667, 0.8333, 0.2267], ["Ga", 0.5, 0.0, 0.2267], ["Ga", 0.6667, 0.3333, 0.2267], ["Ga", 0.8333, 0.6667, 0.2267], ["Ga", 0.8333, 0.1667, 0.2267], ["N", 0.1667, 0.6667, 0.2407], ["N", 0.3333, 1.0, 0.2407], ["N", 0.1667, 0.1667, 0.2407], ["N", 0.3333, 0.5, 0.2407], ["N", 0.5, 0.8333, 0.2407], ["N", 0.5, 0.3333, 0.2407], ["N", 0.6667, 0.6667, 0.2407], ["N", 0.8333, 1.0, 0.2407], ["N", 0.6667, 0.1667, 0.2407], ["N", 0.8333, 0.5, 0.2407], ["N", 0.0, 0.8333, 0.2407], ["N", 1.0, 0.3333, 0.2407], ["H", 0.3333, 1.0, 0.2629], ["H", 0.1667, 0.1667, 0.2629], ["H", 0.3333, 0.5, 0.2629], ["H", 0.5, 0.8333, 0.2629], ["H", 0.6667, 0.6667, 0.2629], ["H", 0.6667, 0.1667, 0.2629], ["H", 0.8333, 0.5, 0.2629], ["H", 0.0, 0.8333, 0.2629], ["H", 1.0, 0.3333, 0.2629], ["O", 0.9908, 0.9974, 0.9599], ["Al", 0.1831, 0.6348, 0.7448], ["O", 0.3429, 0.0381, 0.9146], ["O", 0.509, 0.5406, 0.6515], ["O", 0.6805, 0.8384, 0.6484], ["O", 0.3429, 0.175, 0.962], ["Sc", 0.7447, 0.7954, 0.7831], ["Al", 0.3119, 0.3927, 0.9386], ["Al", 0.6103, 0.6975, 0.7244], ["O", 0.2453, 0.6873, 0.8474], ["Al", 0.6876, 0.0128, 0.7324], ["Al", 0.9697, 0.658, 0.8055], ["Sc", 0.174, 0.0613, 0.934], ["O", 0.6657, 0.5979, 0.7451], ["O", 0.874, 0.4215, 0.9229], ["Al", 0.9444, 0.7133, 0.6763], ["Al", 0.5609, 0.5387, 0.8336], ["Sc", 0.9743, 0.3241, 0.9377], ["O", 0.6018, 0.6127, 0.7977], ["Sc", 0.3447, 0.2549, 0.7292], ["Al", 0.1744, 0.9303, 0.7131], ["Al", 0.6252, 0.2544, 0.7316], ["Al", 0.6653, 0.6875, 0.6635], ["O", 0.8621, 0.5503, 0.6936], ["O", 0.7403, 0.7664, 0.6966], ["Sc", 0.403, 0.8062, 0.7055], ["Al", 0.3073, 0.3493, 0.8808], ["O", 0.8165, 0.6853, 0.6498], ["O", 0.5553, 0.9368, 0.8625], ["O", 0.5803, 0.2951, 0.9126], ["O", 0.6898, 0.8505, 0.9582], ["O", 0.7287, 0.6274, 0.851], ["O", 0.2292, 0.984, 0.7484], ["O", 0.7162, 0.9064, 0.8159], ["Sc", 0.3395, 0.8633, 0.9345], ["O", 0.9381, 0.9966, 0.7777], ["O", 0.2105, 0.0893, 0.6979], ["Al", 0.3109, 0.2348, 0.8192], ["O", 0.3186, 0.1601, 0.6499], ["Al", 0.7257, 0.4461, 0.9321], ["O", 0.752, 0.4001, 0.8617], ["O", 0.1491, 0.4769, 0.7616], ["O", 0.48, 0.3746, 0.8124], ["O", 0.4338, 0.9593, 0.8117], ["Al", 0.2734, 0.8343, 0.8271], ["Al", 0.6558, 0.1268, 0.6722], ["O", 0.9905, 0.6812, 0.8958], ["Sc", 0.951, 0.0268, 0.8792], ["Al", 0.1332, 0.7242, 0.8722], ["O", 0.305, 0.9163, 0.6933], ["Sc", 0.8419, 0.1108, 0.8098], ["O", 0.9734, 0.3547, 0.8189], ["Al", 0.8308, 0.3974, 0.6768], ["O", 0.0958, 0.7452, 0.6539], ["O", 0.3414, 0.799, 0.7474], ["Sc", 0.0158, 0.6316, 0.9364], ["O", 0.5193, 0.6643, 0.852], ["O", 0.2295, 0.4247, 0.8579], ["O", 0.4899, 0.2044, 0.7038], ["O", 0.8432, 0.608, 0.9577], ["O", 0.1447, 0.2192, 0.7462], ["Sc", 0.9296, 0.4036, 0.7709], ["Al", 0.102, 0.3219, 0.8335], ["O", 0.1869, 0.6296, 0.7055], ["O", 0.2867, 0.255, 0.9143], ["O", 0.9026, 0.7455, 0.7837], ["O", 0.9838, 0.6444, 0.844], ["O", 0.9763, 0.1451, 0.8434], ["Al", 0.2829, 0.0593, 0.8768], ["O", 0.8432, 0.1596, 0.9632], ["O", 0.6347, 0.327, 0.9623], ["O", 0.0027, 0.8014, 0.7095], ["Al", 0.3554, 0.5021, 0.674], ["Sc", 0.3433, 0.6297, 0.8785], ["O", 0.4717, 0.5208, 0.9581], ["Sc", 0.8258, 0.9839, 0.6773], ["O", 0.2607, 0.1953, 0.8567], ["Al", 0.4861, 0.1769, 0.9415], ["O", 0.7935, 0.1225, 0.6525], ["Al", 0.2217, 0.3714, 0.7684], ["O", 0.1681, 0.8259, 0.9577], ["Al", 0.3825, 0.0877, 0.6768], ["Al", 0.5759, 0.3247, 0.8757], ["O", 0.389, 0.4343, 0.7561], ["Al", 0.6516, 0.6613, 0.8847], ["Al", 0.5269, 0.699, 0.9443], ["O", 0.2074, 0.3498, 0.6507], ["O", 0.8615, 0.0602, 0.7188], ["Sc", 0.8578, 0.6075, 0.7378], ["O", 0.6094, 0.9703, 0.6963], ["O", 0.2715, 0.0851, 0.8002], ["O", 0.92, 0.1141, 0.9143], ["O", 0.5878, 0.085, 0.748], ["O", 0.0252, 0.6156, 0.7571], ["O", 0.4936, 0.0466, 0.6526], ["O", 0.3169, 0.3517, 0.6948], ["Al", 0.9664, 0.119, 0.7502], ["O", 0.7659, 0.8546, 0.8759], ["O", 0.7494, 0.251, 0.7004], ["Al", 0.8435, 0.589, 0.8714], ["O", 0.1039, 0.9984, 0.8941], ["O", 0.4596, 0.6456, 0.7013], ["O", 0.4919, 0.4294, 0.8699], ["O", 0.2374, 0.7163, 0.9037], ["O", 0.644, 0.8427, 0.7472], ["O", 0.3914, 0.7252, 0.9586], ["Al", 0.1444, 0.62, 0.6688], ["Al", 0.2013, 0.2015, 0.6703], ["O", 0.8435, 0.4757, 0.8012], ["O", 0.4738, 0.1535, 0.8606], ["Sc", 0.3973, 0.9941, 0.7702], ["O", 0.9923, 0.4691, 0.6551], ["O", 0.4943, 0.0302, 0.9584], ["O", 0.2283, 0.9015, 0.8579], ["O", 0.7236, 0.5662, 0.9039], ["O", 0.0172, 0.0535, 0.6551], ["O", 0.8761, 0.1942, 0.7678], ["O", 0.301, 0.6327, 0.6542], ["O", 0.5161, 0.2951, 0.7558], ["O", 0.0557, 0.5024, 0.9627], ["O", 0.2902, 0.4754, 0.9085], ["Sc", 0.0964, 0.9447, 0.7825], ["Al", 0.8205, 0.3627, 0.8305], ["O", 0.7834, 0.4026, 0.7445], ["Al", 0.5399, 0.4569, 0.7743], ["O", 0.1493, 0.798, 0.7998], ["Al", 0.6379, 0.849, 0.8507], ["Al", 0.5447, 0.0616, 0.8417], ["O", 0.6987, 0.3134, 0.651], ["O", 0.5391, 0.6955, 0.9072], ["Al", 0.8481, 0.0152, 0.9466], ["O", 0.7075, 0.1795, 0.8251], ["O", 0.1996, 0.3037, 0.8046], ["O", 0.1595, 0.3224, 0.9598]]}, "definitions": "The barrier for holes is the channel's valence edge less the insulator's, and that for electrons is the insulator's conduction edge less the channel's. By our own rule, the glass's valence edge passes over one filled level for every 20 anions, which in oxides usually puts it 0.2 to 0.7 eV under the highest, and with nitrogen can put it further. Its conduction edge passes over up to as many empty levels that are spread over fewer than ten atoms.", "run_times": ["r²SCAN and HSE06 on the channel's crystal (4 atoms): 11 s on 16 vCPUs (Intel Xeon).", "melt, quench and vibrations of the glass with PET-MAD, 6 runs (115 atoms): 1,125 to 2,298 s each on 4 vCPUs (AMD EPYC, Intel Xeon).", "r²SCAN relaxation of the glass in the DFT code, 6 runs (115 atoms): 76 to 217 s each on 16 vCPUs (AMD EPYC, Intel Xeon).", "levels of the glass in the DFT code, once with HSE06 and twice with dielectric-dependent PBE0, 6 runs (115 atoms): 185 to 466 s each on 16 vCPUs (AMD EPYC, Intel Xeon).", "melt and quench of the insulator on the channel with PET-MAD, 10 runs (302 atoms): 669 to 1,725 s each on 16 vCPUs (AMD EPYC, Intel Xeon).", "r²SCAN relaxation of the stack in the DFT code, 10 runs (392 atoms): 335 to 822 s each on 16 vCPUs (AMD EPYC, Intel Xeon)."]}